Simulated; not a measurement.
{"formula": "LiCeBrCl4", "space_group": "C2/m", "property": "refractive index and optical absorption", "method": {"name": "r²SCAN+rVV10 by independent particles, moved to HSE06's gap, without excitons, local fields, phonons or spin–orbit coupling", "program": "dft", "known_error": "In our tests on 54 crystals with direct gaps over 1.2 eV, it missed the refractive index measured below the gap by 3% on average, while Abbe numbers were about a quarter too high, and absorption near the edge was often only half the measured."}, "notes": ["The onsets share the error of HSE06's gap. In our three tests on gaps that end in an empty f level, HSE06 without spin–orbit coupling lay 0 to 1.1 eV above the measured optical gap."], "caution": "Some of these results are doubtful; see the notes after them.", "values": {"refractive_index_at_long_wavelengths": 2.16, "electronic_permittivity": 4.66, "refractive_index_at_589_nm": 1.98, "refractive_index_at_589_nm_by_polarisation": {"at 17° from c": 1.64, "at 25° from a": 2.24, "along b": 2.18}, "birefringence_at_long_wavelengths": 0.311, "birefringence_at_589_nm": 0.607, "abbe_number": null, "onset_of_direct_absorption_at_1_per_μm_eV": 1.63, "onset_above_band_gap_eV": 0.03, "onset_of_direct_absorption_at_10_per_μm_eV": 1.86, "direct_absorption_at_589_nm_per_μm": 14, "efficiency_of_an_ideal_solar_cell_0.5_μm_thick_by_direct_absorption_percent": 29.6}, "structure": {"cell": {"a": 12.064, "b": 8.406, "c": 7.446, "beta": 98.51}, "sites": [["Li", "4i", 0.1238, 0, 0.3974], ["Ce", "4i", 0.2849, 0, 0.8971], ["Br", "4i", 0.4487, 0, 0.1976], ["Cl", "4i", 0.074, 0, 0.7185], ["Cl", "4i", 0.3071, 0, 0.5513], ["Cl", "8j", 0.1674, 0.1882, 0.139]], "relaxed_in": "r²SCAN+rVV10", "starting_structure": "a calculated one from the Alexandria database"}, "ground_state": {"method": "r²SCAN+rVV10", "program": "dft", "energy_above_hull_meV_per_atom": 92, "magnetic_order": "none"}, "notes_on_the_results": {"notes": ["Every transition is moved up by 0.89 eV, which makes the least direct gap 1.60 eV, as in HSE06. That is also its band gap.", "The transition across r²SCAN+rVV10's least direct gap, at Γ, is weak: its Kane energy 2|p|²/m is 0.01 eV, as a mean over polarisations. No transition at that point up to 3.0 eV higher has a mean Kane energy of 1 eV.", "The polarisations' onsets lie close together: their spread, from where one reaches 1 per μm to where all do, is 0.07 eV.", "Up to 9 eV, the mean ε₂, smoothed by 0.1 eV, has peaks of 3.4 at 2.0 eV, 4.6 at 2.7 eV and 2.8 at 7.2 eV.", "Light of 589 nm lies above the direct gap, so the index there is the real part of a complex one, which we haven't tested and which can change fast with the wavelength. The mean index doesn't rise from 656 nm to 486, where it is 2.68 and 2.64, so it has no Abbe number.", "Sunlight (AM1.5G) offers 25.6 mA/cm² above the band gap of 1.60 eV, of which a film 500 nm thick on a mirror, with no reflection at its front, absorbs 24.8. With only the radiative loss of a perfect absorber with that gap, a film's efficiency would be 29.6%. That is as uncertain as the absorption near the edge.", "The shift exceeds the gap that it corrects, so the strength of the absorption near the edge is uncertain. r²SCAN+rVV10 misplaces the f levels of Ce, so the transitions from or to them are unreliable.", "Spin–orbit coupling, which is left out, narrows the least direct gap by 0.13 eV, and may move the onsets by as much.", "The remaining notes are on the crystal's structure and ground state.", "The crystal's relaxation moved far from the starting structure.", "At its size, the gap in r²SCAN+rVV10 is typically 20 to 40% too narrow, by our tests, and can be under half the real one."]}, "run_times": {"this_property": ["HSE06 single point with band energies (14 atoms, 48 k-points, bands at 4 k-points): 3.0 min on 16 vCPUs (Intel Xeon).", "r²SCAN+rVV10 single point with independent-particle optics (14 atoms, 105 k-points, 142 bands, k·p interpolation between the k-points): 35 s on 16 vCPUs (Intel Xeon).", "r²SCAN+rVV10 single point with independent-particle optics (14 atoms, 105 k-points, 1 k-point for the optics, 46 empty bands): 30 s on 16 vCPUs (Intel Xeon).", "Together these used 65 vCPU-minutes."]}}